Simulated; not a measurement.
{"material": "Sb(0001) on TiSi₂(001) (C49 structure)", "family": "metal films on silicides and a germanide", "design": {"metal": "Sb(0001)", "substrate": "C49-TiSi2(001)"}, "interface": "Sb(0001) on TiSi₂(001) (C49 structure)", "metal_structure": "α-arsenic", "model": "A clean film on a clean face, at 0 K. It is strained to a common cell with at least six of its atoms to a layer, and never to a smaller one or a multiple of that, even where the two lattices match, so it usually meets the face at many different sites. The work of adhesion is the work to part them, or twice the metal's surface energy if that is less. The contact angle follows from it by the Young–Dupré equation.", "method": "r²SCAN+rVV10 with PAW at 450 eV, in the DFT code. The learned potential PET-MAD searched for the face's reconstruction and the film's placing, and DFT relaxed the lowest that it found, with the ceramic's lower half held and the film's outer layers rigid. There is no dipole correction. Each material's crystal and surface energy, and an insulator's band edges, were calculated once beforehand, and aren't among this design's timed runs.", "check_against_measurements": {"summary": "No measurement of wetting was found for these crystals, so the values are unchecked. On insulating oxides and halides, the same method's changes were 0.73 J/m² off, against 0.84 for predicting none.", "properties": {}}, "work_of_adhesion_J_per_m2": 0.6, "work_to_part_J_per_m2": 0.85, "work_to_part_before_sides_relax_J_per_m2": 1.04, "work_to_part_by_PET_MAD_J_per_m2": 0.65, "given_back_as_sides_relax_J_per_m2": {"film": 0.09, "ceramic": 0.1}, "contact_angle_degrees": 0, "metal_surface_energy_J_per_m2": 0.3, "ceramic_surface_energy_mean_of_both_faces_J_per_m2": 1.88, "first_layer_above_highest_ceramic_atom_angstrom": 2.32, "first_layer_to_nearest_ceramic_atom": {"Sb–Ti": {"least_angstrom": 2.84, "mean_angstrom": 3.29, "film_atoms": 6, "film_atoms_near_the_least": 4, "near_means_within_angstrom": 0.35}, "Sb–Si": {"least_angstrom": 2.63, "mean_angstrom": 2.88, "film_atoms": 6, "film_atoms_near_the_least": 4, "near_means_within_angstrom": 0.35}}, "in_the_top_angstrom_of_a_cell_of_the_bare_face": "2 Si and 1 Ti", "area_angstrom2": 94.9, "film_principal_strains": [0.0374, -0.0604], "angle_as_laid_between_film_shortest_in_plane_bond_and_face_shortest_repeat_degrees": 32.5, "k_mesh": [4, 2, 1], "crystals": ["TiSi₂ is indexed in Cmcm, with a = 3.521 Å, b = 13.469 Å, c = 3.562 Å, as DFT relaxed it. It started from the Materials Project's entry mp-1077503, which PET-MAD relaxed first.", "Sb is indexed in R-3m, with a = 4.328 Å, c = 11.344 Å, as DFT relaxed it. It started from the Crystallography Open Database's entry 9009655, which PET-MAD relaxed first."], "structure_relaxed_by_PET_MAD": {"cell_angstrom": [[-1.781, -6.814, 0.0], [13.031, -3.407, 0.0], [0.0, 0.0, 31.67]], "elements": ["Ti", "Ti", "Ti", "Ti", "Si", "Si", "Si", "Si", "Si", "Si", "Si", "Si", "Ti", "Ti", "Ti", "Ti", "Si", "Si", "Si", "Si", "Si", "Si", "Si", "Si", "Ti", "Ti", "Ti", "Ti", "Si", "Si", "Si", "Si", "Si", "Si", "Si", "Si", "Ti", "Ti", "Ti", "Ti", "Si", "Si", "Si", "Si", "Si", "Si", "Si", "Si", "Ti", "Ti", "Ti", "Ti", "Si", "Si", "Si", "Si", "Si", "Si", "Si", "Si", "Ti", "Ti", "Ti", "Ti", "Si", "Si", "Si", "Si", "Si", "Si", "Si", "Si", "Sb", "Sb", "Sb", "Sb", "Sb", "Sb", "Sb", "Sb", "Sb", "Sb", "Sb", "Sb", "Sb", "Sb", "Sb", "Sb", "Sb", "Sb", "Sb", "Sb", "Sb", "Sb", "Sb", "Sb", "Sb", "Sb", "Sb", "Sb", "Sb", "Sb", "Sb", "Sb", "Sb", "Sb", "Sb", "Sb"], "positions_angstrom": [[3.86, -6.47, 5.693], [4.751, -3.063, 5.693], [10.821, -6.47, 5.693], [11.712, -3.063, 5.693], [-0.735, -5.268, 5.5], [0.155, -1.861, 5.5], [6.226, -5.268, 5.5], [7.116, -1.861, 5.5], [2.367, -4.26, 5.622], [3.258, -0.853, 5.622], [9.328, -4.26, 5.622], [8.437, -7.667, 5.622], [0.416, -3.749, 7.372], [1.306, -0.342, 7.372], [7.377, -3.749, 7.372], [6.486, -7.156, 7.372], [4.877, -4.915, 7.392], [5.768, -1.508, 7.392], [11.838, -4.915, 7.392], [10.947, -8.322, 7.392], [1.913, -5.961, 7.321], [2.804, -2.554, 7.321], [8.874, -5.961, 7.321], [9.764, -2.554, 7.321], [3.837, -6.463, 9.174], [4.728, -3.056, 9.174], [10.798, -6.463, 9.174], [11.689, -3.056, 9.174], [-0.573, -5.31, 9.174], [0.318, -1.903, 9.174], [6.388, -5.31, 9.174], [7.279, -1.903, 9.174], [2.362, -4.257, 9.174], [3.253, -0.85, 9.174], [9.323, -4.257, 9.174], [8.432, -7.664, 9.174], [0.451, -3.744, 10.942], [1.34, -0.356, 10.944], [7.414, -3.76, 10.914], [6.521, -7.17, 10.922], [4.838, -4.912, 10.942], [5.739, -1.494, 10.941], [11.818, -4.909, 10.949], [10.927, -8.31, 10.942], [1.927, -5.959, 10.951], [2.818, -2.55, 10.935], [8.885, -5.972, 10.927], [9.782, -2.55, 10.926], [3.863, -6.468, 12.734], [4.745, -3.06, 12.69], [10.8, -6.483, 12.71], [11.705, -3.028, 12.695], [-0.569, -5.302, 12.72], [0.243, -1.882, 12.799], [6.374, -5.313, 12.705], [7.267, -1.9, 12.714], [2.364, -4.206, 12.77], [1.463, -7.658, 12.788], [9.297, -4.26, 12.707], [8.426, -7.681, 12.776], [0.435, -3.765, 14.473], [1.317, -0.32, 14.469], [7.413, -3.774, 14.422], [6.506, -7.156, 14.449], [5.026, -4.952, 14.622], [5.874, -1.595, 14.587], [11.608, -4.807, 14.549], [11.118, -8.329, 14.64], [2.012, -5.929, 14.429], [2.807, -2.524, 14.517], [8.92, -5.967, 14.435], [8.007, -9.434, 14.479], [5.422, -7.266, 17.104], [2.25, -10.306, 16.893], [9.415, -8.429, 16.846], [6.399, -11.167, 17.094], [13.961, -9.724, 16.878], [10.836, -12.461, 16.831], [4.111, -11.788, 18.756], [2.881, -7.918, 18.421], [8.337, -12.924, 18.401], [7.124, -8.932, 18.722], [12.886, -14.166, 18.44], [11.338, -10.072, 18.418], [4.726, -9.345, 20.878], [3.445, -5.37, 20.878], [9.07, -10.48, 20.878], [7.788, -6.506, 20.878], [13.413, -11.616, 20.878], [12.132, -7.641, 20.878], [5.32, -7.073, 22.388], [2.257, -9.912, 22.388], [9.663, -8.209, 22.388], [6.601, -11.048, 22.388], [14.007, -9.345, 22.388], [10.944, -12.184, 22.388], [4.132, -11.616, 24.66], [2.851, -7.641, 24.66], [8.476, -12.752, 24.66], [7.195, -8.777, 24.66], [12.82, -13.887, 24.66], [11.538, -9.912, 24.66], [4.726, -9.345, 26.17], [3.445, -5.37, 26.17], [9.07, -10.48, 26.17], [7.788, -6.506, 26.17], [13.413, -11.616, 26.17], [12.132, -7.641, 26.17]]}, "structure_relaxed_by_DFT": {"cell_angstrom": [[-1.781, -6.814, 0.0], [13.031, -3.407, 0.0], [0.0, 0.0, 31.67]], "elements": ["Ti", "Ti", "Ti", "Ti", "Si", "Si", "Si", "Si", "Si", "Si", "Si", "Si", "Ti", "Ti", "Ti", "Ti", "Si", "Si", "Si", "Si", "Si", "Si", "Si", "Si", "Ti", "Ti", "Ti", "Ti", "Si", "Si", "Si", "Si", "Si", "Si", "Si", "Si", "Ti", "Ti", "Ti", "Ti", "Si", "Si", "Si", "Si", "Si", "Si", "Si", "Si", "Ti", "Ti", "Ti", "Ti", "Si", "Si", "Si", "Si", "Si", "Si", "Si", "Si", "Ti", "Ti", "Ti", "Ti", "Si", "Si", "Si", "Si", "Si", "Si", "Si", "Si", "Sb", "Sb", "Sb", "Sb", "Sb", "Sb", "Sb", "Sb", "Sb", "Sb", "Sb", "Sb", "Sb", "Sb", "Sb", "Sb", "Sb", "Sb", "Sb", "Sb", "Sb", "Sb", "Sb", "Sb", "Sb", "Sb", "Sb", "Sb", "Sb", "Sb", "Sb", "Sb", "Sb", "Sb", "Sb", "Sb"], "positions_angstrom": [[3.86, -6.47, 5.693], [4.751, -3.063, 5.693], [10.821, -6.47, 5.693], [11.712, -3.063, 5.693], [-0.735, -5.268, 5.5], [0.155, -1.861, 5.5], [6.226, -5.268, 5.5], [7.116, -1.861, 5.5], [2.367, -4.26, 5.622], [3.258, -0.853, 5.622], [9.328, -4.26, 5.622], [8.437, -7.667, 5.622], [0.416, -3.749, 7.372], [1.306, -0.342, 7.372], [7.377, -3.749, 7.372], [6.486, -7.156, 7.372], [4.877, -4.915, 7.392], [5.768, -1.508, 7.392], [11.838, -4.915, 7.392], [10.947, -8.322, 7.392], [1.913, -5.961, 7.321], [2.804, -2.554, 7.321], [8.874, -5.961, 7.321], [9.764, -2.554, 7.321], [3.837, -6.463, 9.174], [4.728, -3.056, 9.174], [10.798, -6.463, 9.174], [11.689, -3.056, 9.174], [-0.573, -5.31, 9.174], [0.318, -1.903, 9.174], [6.388, -5.31, 9.174], [7.279, -1.903, 9.174], [2.362, -4.257, 9.174], [3.253, -0.85, 9.174], [9.323, -4.257, 9.174], [8.432, -7.664, 9.174], [0.444, -3.745, 10.974], [1.332, -0.356, 10.976], [7.403, -3.762, 10.931], [6.512, -7.167, 10.945], [4.858, -4.919, 10.954], [5.752, -1.504, 10.952], [11.83, -4.912, 10.963], [10.944, -8.314, 10.954], [1.936, -5.964, 10.96], [2.821, -2.55, 10.958], [8.89, -5.98, 10.942], [9.782, -2.552, 10.94], [3.883, -6.483, 12.765], [4.764, -3.075, 12.722], [10.809, -6.482, 12.748], [11.712, -3.029, 12.71], [-0.562, -5.314, 12.742], [0.196, -1.87, 12.86], [6.386, -5.319, 12.726], [7.27, -1.916, 12.73], [2.384, -4.221, 12.79], [1.483, -7.663, 12.805], [9.3, -4.264, 12.727], [8.436, -7.692, 12.802], [0.448, -3.785, 14.498], [1.342, -0.324, 14.508], [7.407, -3.781, 14.45], [6.479, -7.166, 14.465], [5.022, -4.955, 14.623], [5.868, -1.619, 14.59], [11.483, -4.727, 14.573], [11.108, -8.327, 14.636], [2.009, -5.935, 14.444], [2.834, -2.528, 14.525], [8.89, -5.968, 14.464], [7.99, -9.441, 14.508], [5.432, -7.25, 17.144], [2.288, -10.245, 16.891], [9.453, -8.456, 16.865], [6.358, -11.16, 17.134], [13.939, -9.642, 16.926], [10.84, -12.404, 16.78], [4.082, -11.789, 18.802], [2.897, -7.863, 18.453], [8.311, -12.904, 18.364], [7.113, -8.949, 18.747], [12.947, -14.109, 18.482], [11.335, -10.073, 18.476], [4.729, -9.347, 20.842], [3.448, -5.372, 20.842], [9.073, -10.483, 20.842], [7.792, -6.508, 20.842], [13.416, -11.618, 20.842], [12.135, -7.644, 20.842], [5.323, -7.076, 22.353], [2.26, -9.915, 22.353], [9.667, -8.211, 22.353], [6.604, -11.05, 22.353], [14.01, -9.347, 22.353], [10.948, -12.186, 22.353], [4.135, -11.618, 24.624], [2.854, -7.644, 24.624], [8.479, -12.754, 24.624], [7.198, -8.779, 24.624], [12.823, -13.89, 24.624], [11.542, -9.915, 24.624], [4.729, -9.347, 26.134], [3.448, -5.372, 26.134], [9.073, -10.483, 26.134], [7.792, -6.508, 26.134], [13.416, -11.618, 26.134], [12.135, -7.644, 26.134]]}, "work_of_adhesion_is_capped": "The calculated work to part is larger than the metal's own work of cohesion, so the work of adhesion is the latter. The work to part is the interface's, and a margin of under about 0.1 J/m² doesn't settle which would break first.", "run_times": ["search of a film's placings with PET-MAD (108 atoms): 51 s on 16 vCPUs (AMD EPYC).", "r²SCAN+rVV10 relaxation of a slab, 5 runs (36 to 108 atoms): 40 to 191 s each on 16 vCPUs (AMD EPYC, Intel Xeon)."]}